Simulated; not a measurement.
{"formula": "Ag(XeF2)2(PF6)", "space_group": "I4/mcm", "property": "Seebeck coefficient against doping and temperature", "of": {"carriers": "holes"}, "method": {"name": "Boltzmann equation at a constant relaxation time, on HSE06's bands with spin–orbit coupling, as our own script fitted them to its levels and r²SCAN's", "program": "The DFT code and BoltzTraP2 26.3.1", "known_error": "In our only tests with gaps over 1 eV in r²SCAN, on three oxides and TiCoSb, whose gaps reach 2.2 eV, it fell short of all 14 measured coefficients, typically by a third."}, "notes": ["BoltzTraP2 interpolated the bands from 136 k-points that symmetry leaves distinct, and misses further points near the edges by about 2 meV.", "Each mass is that of one parabolic band with as many holes and the same conductivity or Seebeck coefficient.", "The values without an axis are for grains of all orientations side by side.", "While one sign of carrier conducts, the coefficient depends on how the relaxation time changes with energy, and not on its length. The second set of values has scattering in proportion to the density of states, which in doped crystals missed measurements by more, nearly always falling short, and sometimes had the wrong sign.", "The highest power factor is sought among the dopings of 10¹⁷ to 10²¹ per cm³ that give the coefficient the carriers' own sign, and leave the Fermi level within 0.5 eV of the gap.", "Doping only moves the Fermi level in the static crystal's bands, which is crude at 10²¹ per cm³. Phonon drag and polarons are left out, and whether the crystal can be so doped or so heated isn't calculated.", "The remaining notes are on the crystal's structure and ground state.", "A measured crystal that otherwise matches it is reported with a distortion to a lower symmetry, which the calculated one lacks.", "r²SCAN+rVV10 puts Cu's and Ag's filled d levels too high, so such a compound's gap is typically 1 to 2 eV too narrow, and can close."], "values": {"net_doping_per_cm3": [1e+18, 1e+19, 1e+20, 1e+21], "seebeck_coefficient_microvolt_per_K": {"300 K": [618, 420, 222, 50], "600 K": [679, 480, 282, 94], "900 K": [714, 516, 318, 124]}, "seebeck_coefficient_with_scattering_by_density_of_states_microvolt_per_K": {"300 K": [605, 407, 209, 29], "600 K": [657, 458, 260, 63], "900 K": [688, 490, 291, 94]}, "seebeck_coefficient_by_axis_microvolt_per_K": {"a": {"300 K": [618, 420, 222, 48], "600 K": [678, 479, 281, 93], "900 K": [712, 514, 316, 122]}, "c": {"300 K": [619, 421, 223, 52], "600 K": [680, 482, 284, 95], "900 K": [716, 518, 319, 126]}}, "conductivity_over_relaxation_time_1e18_per_ohm_m_s": {"300 K": [0.035, 0.35, 3.5, 28], "600 K": [0.03, 0.3, 3.0, 25], "900 K": [0.026, 0.26, 2.5, 21]}, "conductivity_over_relaxation_time_by_axis_1e18_per_ohm_m_s": {"a": {"300 K": [0.027, 0.27, 2.6, 21], "600 K": [0.023, 0.23, 2.3, 18], "900 K": [0.019, 0.19, 1.9, 16]}, "c": {"300 K": [0.052, 0.52, 5.1, 42], "600 K": [0.045, 0.45, 4.4, 37], "900 K": [0.038, 0.38, 3.8, 32]}}, "fermi_level_below_the_valence_band_top_eV": {"300 K": [-0.13, -0.07, -0.01, 0.12], "600 K": [-0.31, -0.19, -0.07, 0.11], "900 K": [-0.5, -0.32, -0.14, 0.08]}, "conductivity_mass_in_electron_masses": {"300 K": [0.8, 0.8, 0.82, 1.0], "600 K": [0.93, 0.93, 0.95, 1.1], "900 K": [1.1, 1.1, 1.1, 1.3]}, "seebeck_mass_in_electron_masses": {"300 K": [2.6, 2.6, 2.5, 1.7], "600 K": [2.1, 2.1, 2.0, 1.7], "900 K": [1.8, 1.8, 1.8, 1.6]}, "highest_power_factor_over_relaxation_time_1e10_W_per_m_K2_s": {"300 K": 18, "600 K": 31, "900 K": 38}, "doping_at_that_power_factor_per_cm3": {"300 K": 2e+20, "600 K": 3e+20, "900 K": 5e+20}, "seebeck_coefficient_at_that_power_factor_microvolt_per_K": {"300 K": 174, "600 K": 178, "900 K": 184}, "gap_of_these_bands_eV": 2.65}, "structure": {"cell": {"a": 8.211, "c": 12.675}, "sites": [["Ag", "4d", 0, 0.5, 0], ["P", "4c", 0, 0, 0], ["Xe", "8e", 0.25, 0.25, 0.25], ["F", "8f", 0, 0, 0.1276], ["F", "16k", 0.0838, 0.1786, 0], ["F", "16l", 0.116, 0.616, 0.1464]], "relaxed_in": "r²SCAN+rVV10", "starting_structure": "a measured one from the Crystallography Open Database"}, "ground_state": {"method": "r²SCAN+rVV10", "program": "dft", "energy_above_hull_meV_per_atom": 0, "magnetic_order": "none"}, "notes_on_the_results": {"notes": ["The bands are r²SCAN's, corrected by a fit to HSE06's own levels at 34 k-points. Near the edges the fit misses a point that is left out of it by about 4 meV, on average.", "The bands have a gap of 2.65 eV, against a gap of 1.67 eV in r²SCAN with spin–orbit coupling.", "Within 0.3 eV of their top, the valence bands have maxima at Γ (one valley, shared by 2 bands).", "The remaining notes are on the crystal's structure and ground state.", "Its volume ends 6% smaller than in the measured structure from which it began. The calculation leaves out thermal and zero-point expansion.", "The crystal's relaxation began in space group I-4c2 with 28 atoms in the primitive cell, and ended within 0.03 Å of the higher symmetry of space group I4/mcm."]}, "run_times": {"this_property": ["r²SCAN single point (28 atoms, 3×3×3 k-mesh): 19 s on 4 vCPUs (AMD EPYC).", "r²SCAN single point (28 atoms, 5×5×5 k-mesh): 17 s on 16 vCPUs (AMD EPYC).", "r²SCAN single point with band energies, 2 runs (28 atoms, 3×3×3 k-mesh): 15 s (bands at 19 k-points) and 19 s (bands at 37 k-points) on 16 vCPUs (AMD EPYC).", "r²SCAN single point with band energies (28 atoms, 3×3×3 k-mesh, bands at 6 k-points): 24 s on 4 vCPUs (AMD EPYC).", "r²SCAN+SOC single point with band energies, 5 runs (28 atoms, 3×3×3 k-mesh): from 26 s (bands at 4 k-points) to 2.6 min (bands at 60 k-points) on 16 vCPUs (Intel Xeon), summing to 8.1 min.", "Gaussian-process model of a hybrid's correction to the bands, 3 runs: 2 s each on 4 vCPUs (AMD EPYC), summing to 6 s.", "HSE06+SOC single point with band energies, 4 runs (28 atoms, 2×2×2 k-mesh, light settings): from 2.7 min (bands at 6 k-points) to 5.2 min (bands at 9 k-points) on 32 vCPUs (Intel Xeon), summing to 15 min.", "BoltzTraP2, band interpolation and Boltzmann transport (28 atoms, 10 bands, 136 irreducible k-points): 4 s on 4 vCPUs (AMD EPYC).", "BoltzTraP2, band interpolation and search for valleys (28 atoms, 10 bands, 136 irreducible k-points): 2 s on 4 vCPUs (AMD EPYC).", "Together these used 10 vCPU-hours."]}}